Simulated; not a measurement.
{"formula": "Ba2SrV2O8", "space_group": "R-3m", "property": "infrared spectrum", "method": {"name": "r²SCAN, from the harmonic vibrations at Γ and the Born charges", "program": "dft", "known_error": "In our tests of r²SCAN on 200 measured infrared and Raman lines of 41 crystals, half of the frequencies were within 1.6% and nine in ten within 7%, soft ones worst, but no intensity was compared with a measurement."}, "notes": ["By symmetry, the optical modes are 5A1g + 6Eg, seen in Raman spectra alone; 5A2u + 6Eu, seen in infrared spectra alone; and A1u + A2g, seen in neither.", "Only a few kinds of bond are examined in naming a mode's motion, so it may also stretch others.", "The lines are at their harmonic, transverse frequencies, and a negative one is imaginary. Stability away from Γ wasn't calculated. Intensities are areas, averaged over directions and for a mole of the formula as it's written. A relative one has the largest as 100, and is null where symmetry forbids the line. Brackets give the direction of the field that is absorbed. Only the main shares of the kinetic energy are given.", "The remaining notes are on the crystal's structure and ground state.", "In our tests on thirteen oxides of pentavalent V, the gap in r²SCAN was from 13% narrower than the measured one to 30% wider, and more often wider."], "caution": "Some of these results are doubtful; see the notes after them.", "values": {"infrared_active_lines": 11, "strongest_line_cm-1": null, "as_calculated_for_the_unstable_structure": {"strongest_line_cm-1": 796, "its_intensity_km_per_mol": 4342, "total_intensity_km_per_mol": 9020, "highest_polar_longitudinal_frequency_cm-1": 975, "lines": [{"frequency_cm-1": -46, "symmetry": "Eu (⊥ c)", "relative_intensity": 6, "raman_active": false, "kinetic_energy": "O 49%, Sr 48%"}, {"frequency_cm-1": 100, "symmetry": "Eu (⊥ c)", "relative_intensity": 11, "raman_active": false, "kinetic_energy": "Ba 51%, O 27%"}, {"frequency_cm-1": 104, "symmetry": "Eg", "relative_intensity": null, "raman_active": true, "kinetic_energy": "Ba 94%"}, {"frequency_cm-1": 112, "symmetry": "A1g", "relative_intensity": null, "raman_active": true, "kinetic_energy": "Ba 88%"}, {"frequency_cm-1": 113, "symmetry": "A2g", "relative_intensity": null, "raman_active": false, "kinetic_energy": "O 100%", "motion": "turns VO₄ groups"}, {"frequency_cm-1": 123, "symmetry": "A1u", "relative_intensity": null, "raman_active": false, "kinetic_energy": "O 100%", "motion": "turns VO₄ groups"}, {"frequency_cm-1": 127, "symmetry": "Eg", "relative_intensity": null, "raman_active": true, "kinetic_energy": "O 74%, V 24%", "motion": "shifts VO₄ groups"}, {"frequency_cm-1": 137, "symmetry": "Eg", "relative_intensity": null, "raman_active": true, "kinetic_energy": "O 80%, V 17%", "motion": "turns VO₄ groups"}, {"frequency_cm-1": 141, "symmetry": "A2u (∥ c)", "relative_intensity": 0, "raman_active": false, "kinetic_energy": "Sr 85%"}, {"frequency_cm-1": 158, "symmetry": "Eu (⊥ c)", "relative_intensity": 11, "raman_active": false, "kinetic_energy": "O 67%, Sr 25%", "motion": "turns VO₄ groups"}, {"frequency_cm-1": 176, "symmetry": "A2u (∥ c)", "relative_intensity": 13, "raman_active": false, "kinetic_energy": "Ba 45%, O 31%, V 24%"}, {"frequency_cm-1": 190, "symmetry": "A1g", "relative_intensity": null, "raman_active": true, "kinetic_energy": "V 46%, O 43%", "motion": "shifts VO₄ groups"}, {"frequency_cm-1": 325, "symmetry": "Eg", "relative_intensity": null, "raman_active": true, "kinetic_energy": "O 100%", "motion": "bends VO₄ groups"}, {"frequency_cm-1": 344, "symmetry": "Eu (⊥ c)", "relative_intensity": 0, "raman_active": false, "kinetic_energy": "O 91%", "motion": "bends VO₄ groups"}, {"frequency_cm-1": 360, "symmetry": "Eu (⊥ c)", "relative_intensity": 2, "raman_active": false, "kinetic_energy": "O 81%, V 19%", "motion": "bends VO₄ groups"}, {"frequency_cm-1": 380, "symmetry": "A2u (∥ c)", "relative_intensity": 4, "raman_active": false, "kinetic_energy": "O 76%, V 24%", "motion": "bends VO₄ groups"}, {"frequency_cm-1": 382, "symmetry": "Eg", "relative_intensity": null, "raman_active": true, "kinetic_energy": "O 79%, V 21%", "motion": "bends VO₄ groups"}, {"frequency_cm-1": 418, "symmetry": "A1g", "relative_intensity": null, "raman_active": true, "kinetic_energy": "O 88%", "motion": "bends VO₄ groups"}, {"frequency_cm-1": 793, "symmetry": "Eg", "relative_intensity": null, "raman_active": true, "kinetic_energy": "O 64%, V 36%", "motion": "stretches V–O antisymmetrically"}, {"frequency_cm-1": 796, "symmetry": "Eu (⊥ c)", "relative_intensity": 100, "raman_active": false, "kinetic_energy": "O 64%, V 36%", "motion": "stretches V–O antisymmetrically"}, {"frequency_cm-1": 832, "symmetry": "A2u (∥ c)", "relative_intensity": 33, "raman_active": false, "kinetic_energy": "O 82%, V 18%", "motion": "stretches V–O"}, {"frequency_cm-1": 853, "symmetry": "A1g", "relative_intensity": null, "raman_active": true, "kinetic_energy": "O 78%, V 22%", "motion": "stretches V–O"}, {"frequency_cm-1": 882, "symmetry": "A1g", "relative_intensity": null, "raman_active": true, "kinetic_energy": "O 88%", "motion": "stretches V–O"}, {"frequency_cm-1": 902, "symmetry": "A2u (∥ c)", "relative_intensity": 26, "raman_active": false, "kinetic_energy": "O 87%", "motion": "stretches V–O"}]}}, "structure": {"cell": {"a": 5.742, "c": 21.05}, "sites": [["Ba", "6c", 0, 0, 0.2033], ["Sr", "3a", 0, 0, 0], ["V", "6c", 0, 0, 0.4037], ["O", "6c", 0, 0, 0.3237], ["O", "18h", 0.163, 0.837, 0.5694]], "relaxed_in": "r²SCAN", "starting_structure": "a calculated one from the Open Quantum Materials Database"}, "ground_state": {"method": "r²SCAN", "program": "dft", "energy_above_hull_meV_per_atom": 16, "magnetic_order": "none"}, "notes_on_the_results": {"notes": ["No line or strength counts as a value, since the structure is unstable.", "The Born charges, as means over directions and each element's atoms, are 3.04 for Ba, 2.59 for Sr, 3.40 for V and −1.93 for O. A line's dipole needn't follow from the mean Born charges, since their principal values run from −3.64 to −0.91 for O.", "An imaginary frequency means that in r²SCAN the crystal would distort along that vibration. Moving the atoms along the vibration at 46i cm⁻¹ would lower the space group to Cm or C2, or further, depending on how its components are combined.", "The remaining notes are on the crystal's structure and ground state.", "Another structure of this formula, one from the Materials Project in space group R3m, lies 7 meV per atom below the crystal."]}, "run_times": {"this_property": ["r²SCAN DFPT Γ-point phonons, permittivity and Born charges with their ground state (13 atoms, 4×4×4 k-mesh, further k-points of its own for the field's response): 40 s on 16 vCPUs (Intel Xeon)."]}}